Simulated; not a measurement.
{"formula": "LaY5Mg6", "space_group": "Cmmm", "property": "orbital make-up of the electronic states", "method": {"name": "r²SCAN, with Löwdin's projections of the states", "program": "our DFT code", "known_error": "In our tests on 61 crystals, our DFT code and VASP agreed within 0.05 eV on a centre and 1 point on a share nine times in ten, but another choice of orbitals often changes a share by 10 to 60% of itself, and typically moves a centre by 0.1 eV, or by 0.3 for an early metal's d and 0.7 for a metal's p."}, "notes": ["Our DFT code projects the states on free atoms' orbitals, made orthogonal by Löwdin's method, and our own script averages over energy, so counts and shares are approximate.", "A shell's centre is the mean energy of the middle 80% of its filled states, over all its element's atoms, and its marks are the means around their 10% and 90% points. Its count includes its share of the bonds, so a formally empty shell has one too.", "Energies are from the Fermi level, and states are counted down to −12 eV, or −17 for La 5d and Y 4d. A shell may have gaps between its marks, so its centre is a mean and needn't be a level. Weight in a distant band can pull a mark far out, and the centre too.", "Densities of states are of both spins, and are converged to about 5%, except beside narrow peaks and in dips. Those at the Fermi level are averaged over about 0.1 eV, so beside a steep edge they take in its tail.", "The rest of the states lies in shells that aren't named, such as most elements' outer s, or in no orbital, as between the atoms. Most metals' empty p shells aren't projected on, so their neighbours' counts and shares take in part of that weight.", "The d shells of La and Y are wide enough to take in part of the neighbours' states, so their weight in the filled states and at the Fermi level can be too high.", "The f shell of La is empty in the free atom, so its count is mixed in from other states, and its weight in the filled states and at the Fermi level depends much on the projection."], "caution": "The crystal's structure or ground state is in some doubt; see the notes after the results.", "values": {"filled_shells": {"La 5d": {"electrons_per_atom": 3.0, "centre_eV": -1.11, "lower_mark_eV": -2.8, "upper_mark_eV": -0.1}, "La 4f": {"electrons_per_atom": 0.1, "centre_eV": -0.56, "lower_mark_eV": -1.6, "upper_mark_eV": -0.1}, "Y 4d": {"electrons_per_atom": 2.4, "centre_eV": -1.04, "lower_mark_eV": -2.7, "upper_mark_eV": -0.1}}, "states_at_the_fermi_level_per_eV_per_atom": 1.11, "mean_states_per_eV_per_atom_in_ranges_from_the_fermi_level": {"−1.5 to 0 eV": 0.86, "−0.3 to 0 eV": 1.22, "0 to 0.3 eV": 0.88, "0 to 1.5 eV": 0.8}, "shares_at_the_fermi_level_percent": {"Y 4d": 61, "La 5d": 12, "La 4f": 1, "the rest": 25}, "states_at_the_fermi_level_per_eV_per_atom_of_its_element": {"La 5d": 1.65, "La 4f": 0.15, "Y 4d": 1.63}}, "structure": {"cell": {"a": 5.427, "b": 16.284, "c": 7.693}, "sites": [["La", "2a", 0, 0, 0], ["Y", "2d", 0, 0, 0.5], ["Y", "4i", 0, 0.3318, 0], ["Y", "4j", 0, 0.3364, 0.5], ["Mg", "4l", 0, 0.5, 0.255], ["Mg", "8n", 0, 0.1694, 0.2559]], "relaxed_in": "r²SCAN", "starting_structure": "a calculated one from the Alexandria database"}, "ground_state": {"method": "r²SCAN", "program": "our DFT code", "energy_above_hull_meV_per_atom": 6, "magnetic_order": "ferrimagnetic", "kind_of_order_is_decided_in_this_method": false}, "notes_on_the_results": {"notes": ["Within 1.5 eV of the Fermi level the density of states, per eV and atom and averaged over about 0.1 eV, is highest (1.27) at −0.10 eV. It stays above half of that from −1.23 to +0.47 eV. Within 1.5 eV of the Fermi level it is lowest (0.39) at the lower end of that range.", "The remaining notes are on the crystal's structure and ground state.", "The magnetic order is undecided, since the lowest states are too close to rank with confidence. DFT often gives a metal weak moments that the real one lacks, so this one's may not be real."]}, "run_times": {"this_property": ["Our DFT code, r²SCAN single point with density of states, 2 runs (12 atoms, 1,521-point k-mesh for the density of states, spin-polarised): 2.0 min (245 k-points) and 3.0 min (847 k-points) on 16 vCPUs (AMD EPYC)."]}}